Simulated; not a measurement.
{"formula": "PbPtI6", "space_group": "C2/m", "property": "electric field gradients and quadrupole couplings", "method": {"name": "r²SCAN+rVV10", "program": "dft", "known_error": "In our tests on 74 crystals, 83 quadrupole couplings of various elements lay typically 10% from the measured ones, and within 25% four times in five, though small ones can be far off."}, "notes": ["The gradients are for atoms at rest. Vzz is the tensor's principal value of largest size. A coupling is the size of eQVzz/h, for the isotope's tabulated quadrupole moment Q (Stone, IAEA, INDC(NDS)-0833, 2021). A site's number counts its element's sites in the structure's order.", "Spin–orbit coupling is left out, which can move the gradients at and beside Pb, Pt and I. In our tests it moved some heavy elements' by next to nothing, and Bi's in Bi₂Se₃ by over half.", "We haven't compared a gradient at Pb with measurement, so the known error doesn't cover it.", "The remaining notes are on the crystal's structure and ground state.", "Without spin–orbit coupling, the gap in r²SCAN+rVV10 of a compound of Pb, Bi or Po can be far wider than the real one, as it is in PbTe and Bi₂Te₃.", "With spin–orbit coupling a gap in r²SCAN+rVV10 is usually too narrow, so it needn't be nearer the real one than the gap without."], "caution": "The crystal's structure or ground state is in some doubt; see the notes after the results.", "values": {"sites": {"Pb": {"Vzz_1e21_V_per_m2": -8.46, "asymmetry": 0.15}, "Pt": {"Vzz_1e21_V_per_m2": null}, "I1": {"Vzz_1e21_V_per_m2": 77.2, "asymmetry": 0.56, "Vzz_axis": "towards a neighbouring Pt", "isotope": "127I", "quadrupole_coupling_size_MHz": 1284, "highest_NQR_line_MHz": 365}, "I2": {"Vzz_1e21_V_per_m2": 72.2, "asymmetry": 0.45, "Vzz_axis": "towards a neighbouring Pt", "isotope": "127I", "quadrupole_coupling_size_MHz": 1201, "highest_NQR_line_MHz": 347}}}, "structure": {"cell": {"a": 11.847, "b": 8.304, "c": 7.767, "beta": 117.01}, "sites": [["Pb", "2a", 0, 0, 0], ["Pt", "2c", 0, 0, 0.5], ["I", "4i", 0.2105, 0, 0.4482], ["I", "8j", 0.1033, 0.2318, 0.7702]], "relaxed_in": "r²SCAN+rVV10", "starting_structure": "a calculated one from the Alexandria database"}, "ground_state": {"method": "r²SCAN+rVV10", "program": "dft", "energy_above_hull_meV_per_atom": 69, "magnetic_order": "none"}, "notes_on_the_results": {"notes": ["In 10²¹ V/m², Vzz comes out as −1.84 (asymmetry 0.73) at Pt. That isn't given as a value, since it's what is left of large parts that cancel, on which our codes have disagreed.", "By Löwdin's projections, I1's p orbital along the axis of Vzz holds 1.42 electrons, and the two across it 1.87 each on average; I2's p orbital along the axis of Vzz holds 1.43 electrons, and the two across it 1.86 each on average. These counts move charge from anions to cations, so they compare only between sites with like neighbours, and to about 0.03 electron. In our tests such counts followed large changes of a gradient, but not always those of about 10%.", "The remaining notes are on the crystal's structure and ground state.", "The crystal's relaxation moved far from the starting structure."]}, "run_times": {"this_property": ["r²SCAN+rVV10 single point with electric field gradients (8 atoms, 5×5×5 k-mesh): 37 s on 4 vCPUs (Intel Xeon).", "r²SCAN+rVV10 single point (8 atoms, 5×5×5 k-mesh): 49 s on 4 vCPUs (Intel Xeon).", "Together these used 5.7 vCPU-minutes."]}}